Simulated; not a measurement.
{"formula": "Rb2Ag2NpS4", "space_group": "C2/m", "property": "orbital make-up of the electronic states", "method": {"name": "r²SCAN+rVV10, with Löwdin's projections of the states", "program": "our DFT code", "known_error": "In our tests on 61 crystals, our DFT code and VASP agreed within 0.05 eV on a centre and 1 point on a share nine times in ten, but another choice of orbitals often changes a share by 10 to 60% of itself, and typically moves a centre by 0.1 eV, or by 0.3 for an early metal's d and 0.7 for a metal's p."}, "notes": ["Our DFT code projects the states on free atoms' orbitals, made orthogonal by Löwdin's method, and our own script averages over energy, so counts and shares are approximate.", "A shell's centre is the mean energy of the middle 80% of its filled states, over all its element's atoms, and its marks are the means around their 10% and 90% points. Its count includes its share of the bonds, so a formally empty shell has one too.", "Energies are from the valence-band top, and states are counted down to −12 eV, or −17 for Rb 4p, Np 6d and S 3p. A shell may have gaps between its marks, so its centre is a mean and needn't be a level. Weight in a distant band can pull a mark far out, and the centre too.", "In reality the 5f states of Np are much changed by spin–orbit coupling and by correlation, which are left out, so their figures are only a rough guide.", "The shares of the highest filled and the lowest empty state are means over any states that are degenerate with them. Those within 0.3 eV can differ, since a flatter band nearby can outweigh that state.", "The rest of the states lies in shells that aren't named, such as most elements' outer s, or in no orbital, as between the atoms. Most metals' empty p shells aren't projected on, so their neighbours' counts and shares take in part of that weight.", "The d shell of Np is wide enough to take in part of the neighbours' states, so its weight in the filled states can be too high.", "These states are calculated without spin–orbit coupling, which would split Rb 4p.", "The remaining notes are on the crystal's structure and ground state.", "A partly filled 5f shell has several states in r²SCAN, and a calculation can end in one that is up to 0.1 eV per atom above the lowest, with another gap and another ranking of the magnetic orders.", "The ground state's moments on neptunium are the spins alone, without the orbital moments that spin–orbit coupling brings. The real moments on neptunium, and their order, may be quite different, or they may vanish.", "r²SCAN puts the filled 5f levels of neptunium too high and the empty ones too low, so the real gap may be much wider than r²SCAN's.", "r²SCAN+rVV10 can choose the wrong magnetic order, or give one to a crystal that really has none."], "values": {"filled_shells": {"Rb 4p": {"electrons_per_atom": 6.0, "centre_eV": -10.95, "lower_mark_eV": -11.3, "upper_mark_eV": -10.8}, "Ag 4d": {"electrons_per_atom": 9.8, "centre_eV": -3.76, "lower_mark_eV": -4.8, "upper_mark_eV": -1.6}, "Np 6d": {"electrons_per_atom": 2.3, "centre_eV": null, "lower_mark_eV": null, "upper_mark_eV": -1.6}, "Np 5f": {"electrons_per_atom": 4.0, "centre_eV": -0.92, "lower_mark_eV": -2.0, "upper_mark_eV": -0.4}, "S 3p": {"electrons_per_atom": 4.8, "centre_eV": -2.44, "lower_mark_eV": -4.5, "upper_mark_eV": -0.7}}, "shares_within_0.3_eV_of_the_valence_band_top_percent": {"S 3p": 59, "Ag 4d": 22, "Np 5f": 14, "Np 6d": 2, "the rest": 2}, "shares_within_0.3_eV_of_the_conduction_band_bottom_percent": {"Np 5f": 80, "S 3p": 13, "Np 6d": 2, "Ag 4d": 2, "the rest": 4}, "shares_of_the_highest_filled_state_percent": {"S 3p": 60, "Ag 4d": 19, "Np 5f": 19, "the rest": 1}, "shares_of_the_lowest_empty_state_percent": {"Np 5f": 81, "S 3p": 12, "Ag 4d": 1, "the rest": 6}}, "structure": {"cell": {"a": 14.947, "b": 4.109, "c": 7.815, "beta": 109.94}, "sites": [["Rb", "4i", 0.1352, 0, 0.5671], ["Ag", "4i", 0.3195, 0, 0.0191], ["Np", "2a", 0, 0, 0], ["S", "4i", 0.1901, 0, 0.1865], ["S", "4i", 0.4892, 0, 0.2299]], "relaxed_in": "r²SCAN+rVV10", "starting_structure": "a calculated one from the Alexandria database"}, "ground_state": {"method": "r²SCAN+rVV10", "program": "our DFT code", "energy_above_hull_meV_per_atom": 0, "magnetic_order": "antiferromagnetic"}, "notes_on_the_results": {"notes": ["Part of Np 6d lies far down, among the s bands, which pull its lower mark down to −12.5 eV, and can pull its centre too, which comes out at −4.42 eV, so neither is given as a value.", "The highest energy at which Rb 4p holds most of the states is −10.72 eV, and the next band begins 5.60 eV above that."]}, "run_times": {"this_property": ["Our DFT code, r²SCAN+rVV10 single point with density of states (18 atoms, 4×4×4 k-mesh, 8×8×8 k-mesh for the density of states, spin-polarised): 7.6 min on 16 vCPUs (Intel Xeon)."]}}